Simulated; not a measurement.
{"kind": "the pinning of a ferroelectric domain wall by a point defect", "material": "HfO₂", "phase": "the polar orthorhombic phase (Pca2₁), with its long axis a, its polar and spacer layers of oxygen stacked along b, and its polar axis c. Its non-polar parent is taken as the cubic fluorite", "condition": "on its own relaxed lattice", "wall": "180° wall on (010), with the tetragonal pattern kept and the polar layers in register", "domains": "B is A under the operation (−a,b,−c) about a cation's site of the cubic fluorite. The tetragonal pattern is the oxygen columns' alternating shift along a.", "route": "As the wall moves, each oxygen stays within its own tetrahedron of cations.", "defect": "a vacancy of O, with a charge of +2", "site": "at (0.25, 0.75, 0.25) of the non-polar parent's cell. The oxygen's site has 3 cation neighbours in A and 3 in B", "method": "Plane-wave PAW DFT at 0 K, with no applied field and no zero-point energy, in our DFT code, whose builds are named with the runs below. The main method is r²SCAN+rVV10, on whose forces the structures were relaxed. The periodic cell has 216 sites and two walls, and is 45 Å long. Its vectors are held at the clean cell's, midway through a step. The defect repeats every 7.3 Å along the wall, one to 53 Å², and every energy is for that area. A uniform background balances its charge, with no correction. Its images make a charged sheet, whose field can attract a wall that is more polarisable than a domain. One wall was put at 4 places, 5.0 Å apart. At each, the defect began on its own site, wherever the switching had carried that, and its diffusion wasn't searched. Deep in a domain the defect lies 12.6 Å or more from either wall. Each time DFT relaxed it, the learned potential PET-MAD then relaxed 11 shaken copies, and DFT tried the lowest other forms that it found, and those from the wall's other places, if any. PET-MAD also relaxed up to 22 starts each time with one nearby oxygen moved by about 1 Å. DFT tried up to three low forms from those, and any like forms from the other places, short of a hop, which lowered none of the structures. Switching carries the defect along, and a wall that leaves it behind wasn't calculated. A wall's stated distance leaves out any slide or lean of under a fifth of a step. At its lowest place, the host's moves and any empty site count from a clean cell whose wall lies only about there, which can shift them by 0.1 Å or more. A climbing elastic band joins each place to the next. It began on the clean wall's path, and on another too where PET-MAD found a lower one from other orders of the moving rows. The values in r²SCAN, PBEsol, LDA and HSE06 are single points on the main method's structures, stretched to each one's own lattice, which tend to agree better than separate relaxations would. At this wall the LDA can favour the form halfway through a step, where it usually has no point. So its barriers, which count from a band's ends, can lie far under its highest climbs, as they did by 21 to 69% in three alloys that are rich in Zr. Our DFT code's energies are on a shifted 2×2×1 k-mesh, at a cutoff of 540 eV (510 in HSE06). Its search for lower electronic states was on for each of those points, which were closed shells, without spin.", "numerical_checks": "For 55 cases in AlN, GaN and ZnO, a cell of 1.5 or 2 times the area, with longer columns, changed 54 bindings by 0.012 eV on average (7% of their mean size, and 0.15 eV at most, though some under 0.04 eV rose by half or more), and one by 0.22 eV, or 46% (GaN's N vacancy with a charge of +3, which took another form in the wider cell). But the barrier through the defect, less the clean wall's, fell in 46 of the 47 that have one, on average by about 100% of its mean size, and in nine enough to change its sign. For three defects in PbTiO₃, at 2.25 times the area, those two changes were 27% and 87%. For six at HfO₂'s Pbca wall, at twice the area, they were 7% and 104%, and for a charged vacancy the second changed sign. At another of HfO₂'s (010) walls three bindings fell by 8 to 38%, most for a charged vacancy that had held the wall partway through a step. So barriers, and such bindings, hold only for the cell that is named. Other walls of fluorites, and the niobates, hadn't been compared so. In 16 cases VASP's bindings on the same structures differed by 4% on average. Three times as many shaken copies changed none of 15 defects in AlN, HfO₂ and PbTiO₃ by over 1 meV, but shakes can miss a lower form altogether. Only fluorites can have had such starts, and the method says if they did. ", "series": ["The 180° wall on (010), with the tetragonal pattern kept and the polar layers in register, moving so that each oxygen stays within its own tetrahedron of cations, in HfO₂, on its own relaxed lattice, with a defect at (0.25, 0.75, 0.25) of the non-polar parent's cell, in a supercell of 216 sites, changing the defect", "The 180° wall on (010), with the tetragonal pattern kept and the polar layers in register, moving so that each oxygen stays within its own tetrahedron of cations, in HfO₂, with a vacancy of O, with a charge of +2, at (0.25, 0.75, 0.25) of the non-polar parent's cell, changing the biaxial strain", "The 180° wall on (010), with the tetragonal pattern kept and the polar layers in register, moving so that each oxygen stays within its own tetrahedron of cations, in HfO₂, with a vacancy of O, with a charge of +2, at (0.25, 0.75, 0.25) of the non-polar parent's cell, changing the cell's width", "The 180° wall on (010), with the tetragonal pattern kept and the polar layers in register, moving so that each oxygen stays within its own tetrahedron of cations, with a vacancy of O, with a charge of +2, at (0.25, 0.75, 0.25) of the non-polar parent's cell, in a supercell of 216 sites, changing the crystal"], "lab_check": "No measured wall energy, barrier or binding energy was found for HfO₂ or ZrO₂, so these values are unchecked. Of the first twelve 180° walls calculated in Hf₀.₅Zr₀.₅O₂, the main method's lowest is the one that is locally Pbca, which is the one that has been imaged (PMC8814215). That is a weak test, since earlier calculations agree. A preprint's line scans find more La at two of HfO₂'s walls than in the domains (arXiv:2603.15041), and our mark, set beforehand, was that La paired with a vacancy binds by over 0.05 eV at more than half of the walls. It does so at four of the six that were calculated, one of them by only 0.07 eV, and the other two give no binding, since the vacancy hops. That too is weak, as it tests only a sign, and our rule for telling a hop was settled after those runs.", "doubts": ["Some of these results are doubtful; see the notes after them."], "frame": "The wall lies in the xy plane, with the domain A above it and B below, and a step moves it upwards, so that B grows. From the non-polar parent, A's cations are shifted against its anions towards +x, and B's towards −x, and at a 90° wall both towards +z as well. A row is a line of atoms along x.", "meanings": "The binding energy is how far the lowest of the wall's places lies below the defect deep in the domain that it prefers. It's about zero or negative for a defect that repels the wall. It's counted from the named site, and another may be far lower even in a domain. The highest climb is the largest rise from any place to a later one as the wall passes, where steps beyond those calculated are taken to have the clean barrier.", "binding_energy_eV": {"r²SCAN+rVV10": 0.592, "r²SCAN": 0.522, "PBEsol": 0.526, "LDA": 0.596, "HSE06": 0.516}, "energy_deep_in_B_less_that_deep_in_A_eV": {"r²SCAN+rVV10": -0.021, "r²SCAN": -0.02, "PBEsol": -0.02, "LDA": -0.021, "HSE06": -0.019}, "clean_wall's_barrier_eV": {"r²SCAN+rVV10": 0.264, "r²SCAN": 0.282, "PBEsol": 0.234, "LDA": 0.191, "HSE06": 0.254}, "highest_climb_to_pass_the_defect_upwards_and_downwards_eV": {"r²SCAN+rVV10": [0.856, 0.876], "r²SCAN": [0.805, 0.825], "PBEsol": [0.76, 0.78], "LDA": [0.787, 0.808], "HSE06": [0.77, 0.789]}, "agreement": "The methods agree on the sign of the defect's binding energy to the wall, and span 13% of the largest value. The methods agree on the sign of the highest climb to pass the defect, in the harder direction, less the clean wall's barrier, and span 13% of the largest value.", "as_the_wall_passes": {"states": ["defect deep in A", "wall 7.6 Å below the defect", "top of band 1", "wall about centred on the defect", "top of band 2", "wall 7.5 Å above the defect", "defect deep in B"], "energies_eV": {"r²SCAN+rVV10": [0.0, -0.053, 0.032, -0.613, 0.031, -0.054, -0.021], "r²SCAN": [0.0, -0.052, 0.046, -0.543, 0.045, -0.053, -0.02], "PBEsol": [0.0, -0.049, 0.048, -0.546, 0.047, -0.051, -0.02], "LDA": [0.0, -0.053, 0.026, -0.617, 0.026, -0.055, -0.021], "HSE06": [0.0, -0.057, 0.013, -0.535, 0.013, -0.059, -0.019]}}, "in_r²SCAN+rVV10": {"clean_wall_energy_mJ_per_m2": 420, "single_domain": {"lattice_Å": {"a": 5.231, "b": 5.018, "c": 5.043}, "change_of_polarisation_as_the_wall_passes_by_Berry_phases_µC_per_cm2": 108.0}, "deep_in_A": {"a vacancy of O": {"distances_of_the_nearest_counter_ions_from_the_empty_site_Å": [2.27, 2.3, 2.38, 3.2]}, "furthest_move_of_a_host_atom": "O, by 0.37 Å"}, "deep_in_B": {"a vacancy of O": {"distances_of_the_nearest_counter_ions_from_the_empty_site_Å": [2.27, 2.3, 2.38, 3.2]}, "furthest_move_of_a_host_atom": "O, by 0.37 Å"}, "at_the_lowest_of_the_wall's_places": {"a vacancy of O": {"distances_of_the_nearest_counter_ions_from_the_empty_site_Å": [2.14, 2.14, 2.61, 2.62]}, "furthest_move_of_a_host_atom": "O, by 0.59 Å"}}, "from_the_last_filled_level_to_the_first_empty_one_on_the_k-mesh_deep_in_A_deep_in_B_and_at_the_lowest_place_eV": {"about": "The charged sheet bends the bands across this cell, which can narrow these by 1 eV or more, and in a squat cell its images can widen them. So they're neither the crystal's gap nor a lone defect's level.", "r²SCAN+rVV10": [2.7, 2.69, 3.25], "HSE06": [3.67, 3.65, 4.23], "with_the_walls_and_no_defect": {"r²SCAN+rVV10": 4.94, "HSE06": 6.09}}, "structure_in_r²SCAN+rVV10": {"about": "The atoms within 3.9 Å of the defect at the lowest of the wall's places, in Å from it.", "atoms": ["Hf -1.303 0.930 -1.423", "Hf 1.310 0.933 1.419", "O 0.042 -0.642 2.054", "O -0.036 -0.646 -2.063", "O 0.005 2.291 -0.003", "O -2.286 -0.689 -0.182", "O 2.297 -0.688 0.175", "Hf -1.387 -1.819 1.256", "Hf 1.394 -1.820 -1.260", "O 0.005 -2.710 0.000", "O -2.550 1.865 -0.028", "O -0.184 1.947 2.491", "O 2.561 1.865 0.025", "O 0.189 1.944 -2.495", "O -2.580 -0.154 2.528", "O 2.585 -0.159 -2.530", "O -2.381 -0.119 -2.782", "O 2.382 -0.112 2.783", "Hf -1.258 3.456 1.260", "Hf 1.267 3.459 -1.268"]}, "notes_on_the_results": {"doubts": ["At 2 of its places the flat wall was no minimum, and all or part of it moved with no barrier.", "At its lowest place the wall is partway through a step. Holding it there costs more for a larger area, so the binding depends on the defects' spacing."]}, "run_times": ["r²SCAN+rVV10 relaxation of the unit cell in our DFT code, with starts or steps proposed by the learned potential PET-MAD, and its Berry phases (12 atoms): 73 s on 8 vCPUs (AMD EPYC).", "r²SCAN+rVV10 relaxations and elastic bands of a clean wall in our DFT code, with starts or steps proposed by the learned potential PET-MAD (108 atoms): 2,751 s on 8 vCPUs (AMD EPYC).", "r²SCAN+rVV10 single points in our DFT code, with a search for lower electronic states (108 atoms): 905 s on 8 vCPUs (AMD EPYC).", "r²SCAN+rVV10 relaxations and elastic bands of the clean wall in the defect's cell, in our DFT code, with starts or steps proposed by the learned potential PET-MAD (216 atoms): 2,625 s on 32 vCPUs (AMD EPYC).", "r²SCAN+rVV10 relaxations of the defect with the wall at one place, in our DFT code, with starts or steps proposed by the learned potential PET-MAD, 6 runs (215 atoms): 553 to 690 s each on 16 vCPUs (AMD EPYC).", "r²SCAN+rVV10 relaxations in our DFT code, where the defect's forms at the wall's places differed, from each other's (215 atoms): 1,428 s on 16 vCPUs (AMD EPYC).", "a search by the learned potential PET-MAD for forms of the defect with one anion moved far, and r²SCAN+rVV10 relaxations in our DFT code of any low ones, 6 runs: 198 to 516 s each on 16 vCPUs (AMD EPYC).", "r²SCAN+rVV10 elastic bands of one step of the wall, in our DFT code, with starts or steps proposed by the learned potential PET-MAD, 2 runs (215 atoms): 2,562 to 3,858 s each on 16 vCPUs (AMD EPYC).", "r²SCAN+rVV10 single points in our DFT code, with a search for lower electronic states, 2 runs (215 to 216 atoms): 1,195 to 1,681 s each on 16 vCPUs (AMD EPYC).", "r²SCAN relaxation of the unit cell in our DFT code, with starts or steps proposed by the learned potential PET-MAD, and its Berry phases (12 atoms): 61 s on 8 vCPUs (AMD EPYC).", "r²SCAN single points in our DFT code, with a search for lower electronic states, 2 runs (215 to 216 atoms): 1,281 to 1,652 s each on 16 vCPUs (AMD EPYC).", "PBEsol relaxation of the unit cell in our DFT code, with starts or steps proposed by the learned potential PET-MAD, and its Berry phases (12 atoms): 63 s on 8 vCPUs (AMD EPYC).", "PBEsol single points in our DFT code, with a search for lower electronic states, 2 runs (215 to 216 atoms): 302 to 439 s each on 16 vCPUs (AMD EPYC).", "LDA relaxation of the unit cell in our DFT code, with starts or steps proposed by the learned potential PET-MAD, and its Berry phases (12 atoms): 55 s on 8 vCPUs (AMD EPYC).", "LDA single points in our DFT code, with a search for lower electronic states, 2 runs (215 to 216 atoms): 310 to 460 s each on 16 vCPUs (AMD EPYC).", "HSE06 relaxation of the unit cell in our DFT code, with starts or steps proposed by the learned potential PET-MAD (12 atoms): 63 s on 8 vCPUs (AMD EPYC).", "HSE06 single points in our DFT code, with a search for lower electronic states, 2 runs (215 to 216 atoms): 168 to 235 s each on one H200."]}